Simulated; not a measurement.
{"material": "amorphous SiO₂/largely crystalline HfO₂ with an oxide layer of 75% Ba and 25% Sc", "family": "dipole layers between amorphous silica and largely crystalline hafnia", "design": {"dopant": "Ba", "codopant": "Sc", "share": 25}, "added_cations_1e14_per_cm2": {"Ba": 5.44, "Sc": 1.81}, "method": "Learned potentials made this structure. NEP89 quenched the two films, and PET-MAD relaxed them, and then, with every mass set to 25 u, melted the middle of the stack at 5000 K, held it at 3200 K for 4.5 ps, cooled it to 1400 K in 9 ps and then to 100 K, and relaxed it. r²SCAN at 500 eV (PAW, Γ point, dipole correction) then relaxed it for up to 12 steps, towards 0.12 eV/Å. Atoms tagged 0 stayed where the potentials put them, and those tagged 2 moved as one body. The undoped stacks' and crystalline oxides' values were calculated beforehand in the DFT code, with the same PAW files. A threshold shift is the vacuum step of a blank, which is the same stack with a layer of HfO₂, less this stack's.", "check_against_measurements": "This method missed its check: for six elements, differences between mean shifts were 0.32 V off, where 0.25 was allowed and predicting no change gives 0.44. That supports a large change's direction, and not its size. The other quantities are unchecked. No measured shift was compared for Ba. Measured with Sc alone, in other stacks: −0.05 V for a whole film of its oxide, with fixed charge taken out (Adachi et al., ECS Transactions 11(4), 157, 2007).", "limits": "There is no silicon channel, gate metal or fixed charge, and the layer was put at the interface by hand. The potentials have no explicit long-range electrostatics. PET-MAD's energies favour large dipoles more than r²SCAN's do, so it probably exaggerates differences between layers. The slab's free faces can set its gap. The melt's height is fixed by an assumed volume for each oxide, which the added thickness mostly repeats.", "note": "This is one small glass. Its step scatters from glass to glass by 0.6 to 1.2 V, depending on the layer, so only the mean of many is a prediction. A state's shares are as the DFT code divides it among the atoms, and another division would give other shares.", "zero_of_the_shifts": "The blank only adds HfO₂ to HfO₂, which should shift nothing, yet its vacuum step lies 0.26 ± 0.05 V from that of the stack with no layer, for an unknown cause. So the zero of these shifts is unsure by about that much, and those from the blank were mostly more negative than the measured ones.", "threshold_shift_of_all_cells_V": {"mean": -1.13, "standard_error": 0.088, "cells": 126, "mean_from_the_stack_with_no_layer": -0.873}, "r2SCAN": {"vacuum_step_hafnia_less_silica_eV": 0.957, "slab_gap_eV": 3.228, "highest_filled_state_shares": {"O": 0.96, "Si": 0.0, "Hf": 0.04, "Ba": 0.0, "Sc": 0.0}, "lowest_empty_state_shares": {"O": 0.67, "Si": 0.22, "Hf": 0.02, "Ba": 0.08, "Sc": 0.01}, "threshold_shift_V": -1.841, "largest_force_left_eV_per_angstrom": 0.313, "dopants": {"Ba": {"effective_coordination_number": 5.97, "oxygen_bond_angstrom": 2.706, "share_of_its_oxygens_on_Si": 0.24, "share_of_its_oxygens_on_Hf": 0.76}, "Sc": {"effective_coordination_number": 4.57, "oxygen_bond_angstrom": 2.057, "share_of_its_oxygens_on_Si": 0.3, "share_of_its_oxygens_on_Hf": 0.7}}, "Si_O_Si_bridges": 46, "oxygens_on_one_Si": 4, "O_O_bonds": 0}, "structure_from_the_learned_potentials": {"cell_angstrom": [10.5, 10.5, 29.0], "elements": "O Si O O O O Si O O O Si O O Si O O Si Si Si O O Si O O O Si Si O Si O O O Si O O Si Si O O Si O Si O Si O O O O Si Si O O Si O O Si O O Si O O O O O O O Si O O O Si O O O Hf O O O O O Hf O O Hf O O Hf O O O Hf O O O Hf O O O Hf O Hf O O O O O O O O O O O Hf O O Hf Hf Hf O O Hf O O Hf Hf Hf Hf Hf Hf Hf O O O Hf Hf Hf O O O O O O Hf O Ba Ba O Sc O O O Ba O Ba O Ba Sc O Ba O O", "tags": "01001000101100110111010010110011010010011000100000010010000101110110111111221222111211221221211221211122211212222211212222212122211111112111121211111111111111111", "positions_angstrom": [[7.891, 5.193, 6.147], [9.273, 1.928, 10.418], [6.822, 0.282, 7.876], [1.609, 0.13, 7.827], [1.881, 2.078, 10.028], [0.536, 1.276, 5.705], [8.693, 3.921, 6.811], [8.406, 7.182, 7.848], [3.53, 8.816, 11.805], [0.491, 7.145, 7.74], [8.872, 4.694, 9.905], [7.827, 1.876, 9.665], [2.058, 3.404, 5.197], [9.74, 7.282, 8.787], [9.598, 6.14, 9.954], [7.174, 8.902, 9.641], [4.563, 2.6, 8.085], [2.609, 7.518, 11.439], [3.743, 4.821, 12.737], [7.357, 4.724, 10.511], [5.439, 8.671, 7.58], [10.354, 8.824, 11.179], [3.94, 5.146, 5.058], [1.858, 6.798, 5.467], [2.619, 4.753, 9.363], [4.308, 0.776, 5.757], [6.042, 5.636, 10.806], [1.008, 7.736, 11.64], [6.03, 9.64, 8.73], [7.02, 7.79, 5.674], [6.207, 9.534, 11.975], [4.287, 0.814, 12.11], [7.302, 1.797, 8.143], [10.055, 8.642, 9.591], [4.41, 7.724, 5.312], [0.564, 7.515, 6.144], [7.227, 8.508, 11.209], [9.622, 7.086, 5.516], [4.414, 2.258, 5.008], [2.846, 3.386, 10.204], [8.876, 1.396, 11.871], [1.221, 1.483, 8.629], [6.127, 2.892, 8.183], [3.434, 6.524, 5.794], [5.244, 4.835, 11.98], [3.928, 3.719, 7.131], [5.436, 10.142, 5.399], [4.317, 1.161, 7.348], [8.194, 6.815, 6.268], [3.628, 3.622, 5.542], [8.135, 2.38, 6.859], [3.055, 6.287, 12.415], [0.884, 2.815, 6.126], [3.536, 6.479, 7.404], [10.212, 1.289, 9.232], [1.424, 10.497, 6.205], [8.848, 4.271, 8.372], [2.868, 0.084, 5.469], [5.616, 8.594, 5.963], [9.688, 3.519, 10.667], [0.703, 9.109, 5.886], [6.616, 7.026, 11.393], [2.892, 3.712, 11.786], [4.878, 10.066, 9.796], [10.112, 3.799, 6.038], [4.214, 2.733, 9.648], [3.532, 6.064, 8.966], [1.507, 2.741, 7.642], [5.072, 5.826, 9.516], [8.76, 8.641, 11.806], [4.665, 9.938, 11.436], [2.897, 7.248, 9.864], [0.114, 0.024, 14.415], [8.2, 8.92, 14.555], [10.096, 0.657, 22.463], [8.348, 10.041, 22.176], [1.084, 7.1, 18.667], [6.596, 9.719, 23.987], [8.347, 7.317, 21.984], [8.343, 2.067, 21.976], [8.508, 4.412, 19.8], [5.31, 2.858, 19.122], [4.914, 5.401, 18.051], [4.845, 8.571, 23.565], [8.232, 2.809, 18.678], [8.554, 5.677, 18.21], [1.344, 8.573, 23.568], [1.344, 4.794, 22.178], [10.093, 0.854, 20.276], [4.845, 10.042, 22.173], [8.344, 3.318, 23.562], [6.611, 0.695, 17.723], [8.346, 4.792, 22.176], [1.152, 1.437, 18.012], [0.485, 0.395, 16.304], [3.096, 2.026, 23.932], [3.1, 7.277, 23.941], [7.792, 1.119, 14.497], [6.595, 5.906, 22.467], [3.92, 1.451, 17.252], [3.992, 9.897, 16.608], [4.133, 7.827, 16.197], [4.843, 4.794, 22.177], [6.592, 7.278, 23.935], [6.594, 2.026, 23.93], [3.074, 0.76, 20.271], [3.09, 5.802, 20.317], [4.841, 7.318, 21.981], [6.787, 5.918, 15.724], [4.843, 2.067, 21.976], [10.092, 2.025, 23.935], [1.344, 10.042, 22.175], [3.095, 0.657, 22.461], [1.342, 7.32, 21.986], [0.048, 3.594, 19.812], [8.351, 0.604, 19.082], [8.346, 8.57, 23.567], [4.736, 4.563, 19.848], [3.094, 9.719, 23.988], [1.342, 2.07, 21.978], [4.844, 3.318, 23.562], [10.097, 9.717, 23.991], [10.092, 7.275, 23.944], [1.341, 5.135, 19.362], [10.094, 5.908, 22.47], [1.271, 1.944, 19.927], [1.343, 3.32, 23.564], [6.597, 0.655, 22.46], [3.094, 5.908, 22.469], [8.449, 7.203, 15.556], [1.239, 2.164, 15.602], [6.617, 5.165, 20.331], [6.656, 0.562, 20.29], [7.29, 10.269, 15.962], [5.661, 6.922, 16.954], [4.973, 0.892, 19.249], [6.594, 4.466, 23.99], [1.365, 4.638, 17.373], [2.027, 9.639, 16.363], [8.839, 9.152, 19.255], [2.662, 3.443, 19.31], [10.094, 4.466, 23.992], [9.57, 7.427, 18.746], [3.093, 4.466, 23.992], [1.591, 6.891, 15.902], [6.398, 2.179, 12.458], [3.822, 4.283, 14.202], [9.05, 10.408, 13.335], [7.058, 8.324, 16.915], [4.493, 9.528, 18.476], [10.004, 5.938, 20.313], [6.009, 3.157, 16.742], [9.816, 7.906, 16.819], [1.892, 1.351, 13.022], [9.74, 5.877, 14.978], [2.703, 8.53, 20.03], [2.364, 2.79, 17.18], [5.403, 10.37, 15.326], [9.627, 3.783, 16.336], [9.097, 0.441, 17.052], [0.287, 10.214, 11.757]]}, "structure_after_r2SCAN": {"cell_angstrom": [10.5, 10.5, 29.0], "elements": "O Si O O O O Si O O O Si O O Si O O Si Si Si O O Si O O O Si Si O Si O O O Si O O Si Si O O Si O Si O Si O O O O Si Si O O Si O O Si O O Si O O O O O O O Si O O O Si O O O Hf O O O O O Hf O O Hf O O Hf O O O Hf O O O Hf O O O Hf O Hf O O O O O O O O O O O Hf O O Hf Hf Hf O O Hf O O Hf Hf Hf Hf Hf Hf Hf O O O Hf Hf Hf O O O O O O Hf O Ba Ba O Sc O O O Ba O Ba O Ba Sc O Ba O O", "tags": "01001000101100110111010010110011010010011000100000010010000101110110111111221222111211221221211221211122211212222211212222212122211111112111121211111111111111111", "positions_angstrom": [[7.891, 5.193, 6.147], [9.273, 1.947, 10.384], [6.822, 0.282, 7.876], [1.609, 0.13, 7.827], [1.87, 2.124, 10.022], [0.536, 1.276, 5.705], [8.693, 3.921, 6.811], [8.406, 7.182, 7.848], [3.474, 8.891, 11.778], [0.491, 7.145, 7.74], [8.873, 4.696, 9.907], [7.84, 1.904, 9.636], [2.058, 3.404, 5.197], [9.74, 7.282, 8.787], [9.615, 6.134, 9.937], [7.154, 8.893, 9.648], [4.563, 2.6, 8.085], [2.609, 7.56, 11.409], [3.749, 4.889, 12.766], [7.365, 4.749, 10.508], [5.439, 8.671, 7.58], [10.319, 8.778, 11.184], [3.94, 5.146, 5.058], [1.858, 6.798, 5.467], [2.585, 4.786, 9.351], [4.308, 0.776, 5.757], [6.038, 5.618, 10.848], [0.998, 7.694, 11.609], [6.03, 9.64, 8.73], [7.02, 7.79, 5.674], [6.167, 9.533, 11.96], [4.304, 0.865, 12.044], [7.302, 1.797, 8.143], [10.049, 8.645, 9.579], [4.41, 7.724, 5.312], [0.564, 7.515, 6.144], [7.206, 8.509, 11.23], [9.622, 7.086, 5.516], [4.414, 2.258, 5.008], [2.847, 3.435, 10.204], [8.909, 1.359, 11.792], [1.221, 1.483, 8.629], [6.127, 2.892, 8.183], [3.434, 6.524, 5.794], [5.269, 4.835, 12.063], [3.928, 3.719, 7.131], [5.436, 10.142, 5.399], [4.317, 1.161, 7.348], [8.194, 6.815, 6.268], [3.628, 3.622, 5.542], [8.135, 2.38, 6.859], [3.112, 6.35, 12.378], [0.884, 2.815, 6.126], [3.536, 6.479, 7.404], [10.215, 1.289, 9.202], [1.424, 10.497, 6.205], [8.848, 4.271, 8.372], [2.868, 0.084, 5.469], [5.616, 8.594, 5.963], [9.714, 3.528, 10.64], [0.703, 9.109, 5.886], [6.561, 7.036, 11.393], [2.923, 3.787, 11.784], [4.85, 10.064, 9.758], [10.112, 3.799, 6.038], [4.191, 2.762, 9.633], [3.539, 6.074, 8.973], [1.507, 2.741, 7.642], [5.053, 5.772, 9.552], [8.75, 8.569, 11.781], [4.66, 9.969, 11.405], [2.93, 7.29, 9.84], [0.438, 0.181, 14.458], [8.133, 9.448, 14.437], [10.238, 1.862, 22.018], [8.491, 11.245, 21.731], [1.192, 8.198, 18.204], [6.739, 10.923, 23.542], [8.49, 8.522, 21.539], [8.486, 3.272, 21.531], [8.604, 5.602, 19.399], [5.457, 3.978, 18.685], [4.9, 6.499, 17.67], [4.988, 9.776, 23.12], [8.344, 3.953, 18.347], [8.666, 6.848, 17.716], [1.487, 9.778, 23.123], [1.487, 5.999, 21.733], [10.324, 2.039, 19.837], [4.988, 11.246, 21.728], [8.487, 4.523, 23.117], [6.796, 1.768, 17.416], [8.489, 5.997, 21.731], [1.302, 2.786, 17.474], [0.648, 1.266, 16.126], [3.239, 3.231, 23.487], [3.243, 8.482, 23.496], [8.329, 1.59, 14.383], [6.738, 7.111, 22.022], [4.098, 2.525, 16.808], [4.174, 10.987, 16.304], [4.133, 8.974, 15.691], [4.986, 5.998, 21.732], [6.735, 8.483, 23.49], [6.737, 3.231, 23.485], [3.218, 1.925, 19.802], [3.226, 7.013, 19.881], [4.984, 8.523, 21.536], [6.668, 6.819, 15.383], [4.986, 3.272, 21.531], [10.234, 3.23, 23.49], [1.487, 11.247, 21.73], [3.238, 1.862, 22.016], [1.485, 8.525, 21.541], [0.216, 4.773, 19.201], [8.529, 1.758, 18.852], [8.489, 9.775, 23.122], [4.814, 5.659, 19.467], [3.237, 10.924, 23.543], [1.484, 3.274, 21.533], [4.986, 4.523, 23.117], [10.24, 10.922, 23.546], [10.235, 8.48, 23.499], [1.555, 6.266, 18.85], [10.237, 7.113, 22.025], [1.494, 3.159, 19.436], [1.486, 4.525, 23.119], [6.74, 1.86, 22.015], [3.237, 7.113, 22.024], [8.489, 7.848, 15.602], [1.386, 2.804, 15.007], [6.746, 6.309, 19.876], [6.778, 1.727, 19.929], [7.533, 11.053, 15.924], [5.556, 7.94, 16.52], [5.133, 2.039, 18.877], [6.737, 5.671, 23.545], [1.685, 5.669, 16.854], [2.208, 10.687, 16.629], [8.964, 10.301, 18.976], [2.89, 4.637, 18.994], [10.237, 5.67, 23.547], [9.679, 8.583, 18.459], [3.236, 5.671, 23.547], [1.547, 8.106, 15.532], [6.437, 2.082, 12.787], [3.753, 4.463, 14.288], [9.31, 10.598, 13.361], [7.036, 9.187, 16.837], [4.72, 10.617, 18.094], [10.124, 7.06, 19.881], [6.185, 4.233, 16.363], [9.826, 9.076, 16.54], [1.926, 1.42, 12.793], [9.803, 6.68, 14.872], [2.768, 9.722, 19.549], [2.6, 3.844, 16.331], [5.744, 11.415, 15.04], [9.888, 4.537, 16.254], [9.299, 1.512, 16.902], [0.309, 10.15, 11.76]]}, "run_times": ["melt and quench of 2 cells with the learned potential PET-MAD, 64 runs (161 atoms): 2,143 to 4,355 s each on 4 vCPUs (AMD EPYC, Intel Xeon).", "r²SCAN relaxation, 127 runs (161 atoms): 105 to 1,159 s each on 16 vCPUs (AMD EPYC, Intel Xeon).", "HSE06 single point, 4 runs (161 atoms): 403 to 1,160 s each on 16 vCPUs (AMD EPYC, Intel Xeon)."]}